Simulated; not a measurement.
{"formula": "Cs2NbTeS2", "space_group": "C2/m", "property": "Bader charges", "method": {"name": "r²SCAN+rVV10, with Bader's analysis of the density", "program": "our DFT code", "known_error": "In our tests on over 100 crystals, our DFT code's and VASP's mean charges of an element differed by 0.01 e in the median, and by about 0.3 e at most, in perchlorates, where our DFT code's match a calculation with all the electrons."}, "notes": ["A Bader charge is not an oxidation state: in a salt it's usually smaller, and in an alloy it also counts how the atoms share the space.", "Our own script averages the atoms' charges, and gives any maximum of the density on a bond between two like atoms of a non-metal or metalloid to those atoms.", "The values leave out spin–orbit coupling.", "The remaining notes are on the crystal's structure and ground state.", "Without spin–orbit coupling, a narrow gap in r²SCAN+rVV10 of a compound of Sb, Te, Hg or Tl can be too wide as well as too narrow."], "structure": {"cell": {"a": 14.492, "b": 7.524, "c": 10.56, "beta": 126.84}, "sites": [["Cs", "4i", 0.0682, 0, 0.3503], ["Cs", "4i", 0.2661, 0, 0.1536], ["Nb", "4i", 0.3958, 0, 0.8395], ["Te", "4i", 0.399, 0, 0.5928], ["S", "4g", 0, 0.2491, 0], ["S", "4i", 0.217, 0, 0.7797]], "relaxed_in": "r²SCAN+rVV10", "starting_structure": "a calculated one from the Open Quantum Materials Database"}, "values": {"mean_charges_e": {"Cs": 0.81, "Nb": 1.57, "Te": -0.99, "S": -1.1}, "mean_basin_volumes_Å3": {"Cs": 40.4, "Nb": 16.6, "Te": 56.6, "S": 37.6}}, "ground_state": {"method": "r²SCAN+rVV10", "program": "our DFT code", "energy_above_hull_meV_per_atom": 57, "magnetic_order": "none"}, "run_times": {"this_property": ["Our DFT code, r²SCAN+rVV10 single point with Bader charges (12 atoms, 96 k-points): 18 s on 16 vCPUs (Intel Xeon)."]}}